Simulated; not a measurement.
{"formula": "Np5PS4", "space_group": "I4/m", "property": "relaxed structure and formation energy", "method": {"name": "r²SCAN", "program": "dft", "known_error": "On compounds of Pa to Cm in our tests, with or without rVV10, it missed over 50 measured formation enthalpies by 0.07 to 0.08 eV per atom and 147 volumes by 2.2% on average."}, "notes": ["A learned potential took the relaxation's first steps, and DFT finished it. No distortion of lower symmetry was looked for, except any that an order of spins or orbitals brings, so the crystal may be unstable against one.", "The values with spin–orbit coupling rest on a further run, with no atom moved and the spins started along c. All the others leave it out. With Pa to Cm we haven't tested the coupling's effect on the formation energy against measurement, and it can differ much between functionals and between programs.", "The hull is built from a list of measured and predicted phases of these elements, in the same method. Most of those were relaxed by a learned potential and then loosely by DFT, which in a few left the potential's cell as it was.", "In our tests the cohesive energies of Th to Cm missed by up to 1 eV per atom.", "The states at the Fermi level are averaged over about 0.1 eV.", "A label such as Np1 counts that element's sites, in the structure's order.", "A partly filled 5f shell has several states in r²SCAN, and a calculation can end in one that is up to 0.1 eV per atom above the lowest, with another gap and another ranking of the magnetic orders. In our tests, r²SCAN's volumes for metals with moments on uranium, plutonium or americium ran from 6% too small to 15% too large.", "The moments on neptunium are the spins alone, without the orbital moment, which opposes the spin and is usually as large or larger. The real moments on neptunium, and their order, may be quite different, and in many such metals they vanish.", "Neptunium has no stable isotope, so this crystal is radioactive.", "DFT can miss strong correlation in the 5f bands of neptunium, so the real states at the Fermi level may be quite different.", "r²SCAN can give a metal moments that are too large, or that the real one lacks, and can choose the wrong order."], "caution": "Some of these results are doubtful; see the notes after them.", "structure": {"cell": {"a": 8.987, "c": 5.683}, "sites": [["Np", "2a", 0, 0, 0], ["Np", "8h", 0.2012, 0.4001, 0], ["P", "2b", 0, 0, 0.5], ["S", "8h", 0.0997, 0.6993, 0]], "relaxed_in": "r²SCAN", "before_relaxation": {"source": "a calculated one from the Alexandria database", "left_out_as_compressed": true, "compared_with": "the relaxed cell, which is over 3% larger"}}, "values": {"formation_energy_eV_per_atom": -1.979, "energy_above_hull_meV_per_atom": 2, "cohesive_energy_eV_per_atom": 5.68, "band_gap_eV": 0.0, "states_at_fermi_level_per_eV_per_atom": 0.6, "unenhanced_sommerfeld_coefficient_mJ_per_K2_per_mol_of_atoms": 1.41, "density_g_per_cm3": 9.73, "volume_Å3_per_atom": 22.95, "magnetic_order": "antiferromagnetic", "kind_of_order_is_decided_in_this_method": true, "net_moment_μB_per_formula_unit": 0.0, "formation_energy_with_spin_orbit_eV_per_atom": -1.897, "band_gap_with_spin_orbit_eV": 0.0, "states_at_fermi_level_with_spin_orbit_per_eV_per_atom": 0.61, "dimensions_of_bonding": 3, "is_polar": false, "nearest_neighbours_Å": {"Np–P": 2.83, "Np–S": 2.84}, "neighbours": {"Np1": "2 P at 2.84 Å and 4 S at 2.85 Å [NpP₂S₄ octahedron]", "Np2": "1 P at 2.83 Å and 5 S (4 at 2.84 and 1 at 2.85 Å) [NpPS₅ octahedron]", "P": "6 Np (4 at 2.83 and 2 at 2.84 Å)", "S": "6 Np (4 at 2.84 and 2 at 2.85 Å)"}, "lowest_mixture_of_other_formulas": [{"formula": "Np6PS5", "space_group": "C2/m", "share_of_atoms": 0.8, "formation_energy_eV_per_atom": -1.996, "structure_is_from": "Alexandria"}, {"formula": "Np3PS2", "space_group": "Immm", "share_of_atoms": 0.2, "formation_energy_eV_per_atom": -1.921, "structure_is_from": "Alexandria"}], "energy_above_that_mixture_meV_per_atom": 2}, "notes_on_the_results": {"notes": ["Through its 2 P and 4 S, Np1 shares edges with 12 Np, and corners with 6 Np (Np–P/S–Np 180°). Through its 1 P and 5 S, Np2 shares edges with 12 Np, and corners with 6 Np (Np–P/S–Np 179 to 180°).", "The formation energy is relative to α-Np, black P (measured enthalpies usually start from red P or else from white P, which lies higher) and orthorhombic S₈.", "Another structure of this formula, one built by analogy with a form of U₅PS₄, in space group R-3m, lies 35 meV per atom above the crystal.", "The relaxed crystal is itself among the listed phases, one from Alexandria.", "In its magnetic order, a distortion strains the crystal by up to 0.7% and shifts atoms by up to 0.01 Å, which is averaged out in the structure that is given."]}, "run_times": {"relaxation_and_ground_state": ["The learned potential PET-OMat, first guess at the structure, which DFT may not use (10 atoms): 9 s on 4 vCPUs (AMD EPYC).", "r²SCAN single point, 4 runs (10 atoms, spin-polarised): from 66 s (45 k-points) to 2.0 min (192 k-points, light settings) on 4 vCPUs (Intel Xeon), summing to 6.7 min.", "r²SCAN single point, 16 runs (spin-polarised): from 72 s (10 atoms, 384 k-points) to 54 min (20 atoms, 96 k-points, light settings) on 16 vCPUs, summing to 2.5 h.", "r²SCAN single point, 3 runs (20 atoms, 216 k-points, spin-polarised): 23 to 30 min each on 32 vCPUs (Intel Xeon), summing to 82 min.", "r²SCAN relaxation, 2 runs (spin-polarised): 1.8 min (10 atoms, 180 k-points, 8 steps) and 54 min (20 atoms, 84 k-points, 5 steps) on 16 vCPUs (Intel Xeon).", "r²SCAN relaxation, 2 runs (20 atoms, spin-polarised): 38 min (120 k-points, 5 steps) and 67 min (216 k-points, 4 steps) on 32 vCPUs (Intel Xeon).", "r²SCAN relaxation, with its SCF unconverged, 2 runs (20 atoms, spin-polarised): 5.1 min (120 k-points) and 9.0 min (216 k-points) on 16 vCPUs.", "r²SCAN single point, with its SCF unconverged, 2 runs (20 atoms, 216 k-points, spin-polarised): 7.3 to 7.6 min each on 16 vCPUs.", "r²SCAN single point with band energies, with its SCF unconverged, 2 runs (20 atoms, 216 k-points, bands at 278 k-points, spin-polarised): 17 to 32 min each on 16 vCPUs (Intel Xeon).", "r²SCAN single point with band energies (20 atoms, 216 k-points, bands at 278 k-points, spin-polarised): 26 min on 32 vCPUs (Intel Xeon).", "r²SCAN single point with density of states (20 atoms, 48 k-points, 384-point k-mesh for the density of states, spin-polarised): 23 min on 16 vCPUs (Intel Xeon).", "r²SCAN+SOC single point with density of states (20 atoms, 48 k-points, 384-point k-mesh for the density of states): 2.1 h on 16 vCPUs (Intel Xeon).", "Together these used 228 vCPU-hours."]}}